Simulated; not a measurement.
{"material": "amorphous TiO₂", "defect": "Eu in place of Ti", "method": "These results are calculated by density functional theory, in the hybrid HSE06 unless a key names another functional. The film is modelled by 6 periodic cells, with no surface, which were chosen from 8 for a low energy and a wide gap. First the learned potential PET-MAD-S 1.6 quenched them from the melt at about 50 K/ps, with springs to keep hot anions from pairing. r²SCAN then aged each by keeping whichever of over 100 local disturbances lowered it, and r²SCAN+rVV10 relaxed it to zero stress. Plain r²SCAN then relaxed its atoms once more. Each site is a random Ti atom of a cell. The film only relaxes about the defect, and isn't melted or annealed with it, so an impurity that was there during growth may be bonded otherwise. Our plane-wave PAW DFT code relaxed each charge at fixed volume and spin, first in r²SCAN (500 eV) from distorted starts and from the neighbouring charges' structures, and then in HSE06 (450 eV) from the best of those, at Γ. Spin–orbit coupling and zero-point motion are left out. Charged cells have Kumagai and Oba's correction, and vertical levels that of Gake et al., both in our own code, with the film's dielectric constants from perturbation theory in r²SCAN, at Γ in one to three of its cells.", "known_error": "In our tests, mostly on vacancies, H and main-group guests in oxides and nitrides, a site's thermodynamic level in HSE06 moved by 0.05 eV in VASP at the same structures (root mean square), by 0.2 in a cell four times as large, and by 0.2 with 60% more starts, which moved a mean of six sites by 0.1. Most hardly moved, and a few by 1 eV or more. Those starts moved HSE06's vertical levels by 0.4 eV, and formation energies in both HSE06 and r²SCAN by 0.2, apart from two sites in Si₃N₄. Where we compared them, HSE06's gaps of such cells lay from about 1.5 eV under measured ones (SiO₂ and AlN) to about 1 over (Nb₂O₅), so whether a level near an edge is in a real film's gap isn't settled.", "check_against_measurements": "In HSE06, eleven vertical levels in amorphous oxides were 0.9 eV from measured absorption, photoemission and detrapping energies (root mean square), which misses our bar of 0.6, though an absorption also has the attraction that these leave out. The error in a change was 1.2 eV, against 2.1 for predicting none. HSE06's thermodynamic levels in two silicate glasses failed against redox potentials in melts: under 80% of pairs were in order, and changes were worse than predicting none. A melt compensates each charge and these cells don't, and the errors follow the defect's charge, by about 1 eV for each unit.", "warnings": ["Where a relaxed state has an unpaired hole on the film's anions, its spin was only tried parallel to the 4f shell's."], "definitions": "A level is the Fermi level at which two relaxed charges are equal in energy, whatever barrier lies between them. A vertical level keeps the atoms of its first charge, and has no attraction between electron and hole. Each method's edges are its own highest filled and lowest empty levels of the same cell with nothing added. They can be tail states, and they and the film's own traps can lie on the miscoordinated atoms that a fast quench leaves. U is the level at which a charge gains an electron less that at which it loses one. It is given only at sites where every carrier is on or beside the defect, and the spin on the Eu changes in both steps with no bond between anions made or broken, so its mean needn't be the difference of the mean levels. A carrier counts as spread if under about half of it lies in a sphere of 15 atoms' volume. So small a cell can't hold a shallow, hydrogen-like state. A state with no unpaired electron is spin-restricted. Each method has its own state of each charge, which is the lowest that it found, except that one with a spread carrier has to be 0.7 eV lower to count, and one with a carrier trapped elsewhere 0.5 eV. Charges that weren't tried can be lower, as the film itself can trap further carriers. A bond is any contact within 0.45 Å of the covalent radii's sum that no third atom bridges at over 80°. Formation energies have the Fermi level at the method's own valence edge, and exchange atoms with distorted bcc Eu and ω-Ti. They leave out what the glass itself gained, where undoing the defect shows a gain. If the Eu held all the change, its formal valence would be the charge plus 4.", "charges_tried": ["0", "−1", "−2"], "sites": 6, "levels": [{"charges": "0/−1", "above_valence_edge_in_hse06_ev": {"mean": 1.12, "standard_deviation": 0.17, "sites": 6}, "below_conduction_edge_in_hse06_ev": {"mean": 3.12, "standard_deviation": 0.17, "sites": 6}, "above_valence_edge_by_site_in_hse06_ev": [1.11, 1.09, 1.14, 1.36, 0.85, 1.2], "above_valence_edge_where_all_carriers_are_on_or_beside_the_defect_in_hse06_ev": {"mean": 1.07, "standard_deviation": 0.15, "sites": 4}, "above_valence_edge_in_r2scan_ev": {"mean": 0.42, "standard_deviation": 0.15, "sites": 6}, "notes_on_hse06": ["At 4 of the 6 sites the spin changes on the atoms beside the Eu, and hardly on the Eu itself.", "At 2 of the 6 sites a carrier lies mainly on the film's atoms beyond the defect's first neighbours at charge 0, in a trap that the film has anyway or that the defect made."]}, {"charges": "−1/−2", "above_valence_edge_in_hse06_ev": {"mean": 3.75, "standard_deviation": 0.31, "sites": 6}, "below_conduction_edge_in_hse06_ev": {"mean": 0.49, "standard_deviation": 0.31, "sites": 6}, "above_valence_edge_by_site_in_hse06_ev": [3.89, 3.18, 3.99, 4.01, 3.79, 3.66], "above_valence_edge_in_r2scan_ev": {"mean": 2.38, "standard_deviation": 0.21, "sites": 6}}], "vertical_levels": [{"from_charge": "0", "to_charge": "−1", "above_valence_edge_in_hse06_ev": {"mean": 2.73, "standard_deviation": 0.23, "sites": 4}, "below_conduction_edge_in_hse06_ev": {"mean": 1.51, "standard_deviation": 0.22, "sites": 4}, "above_valence_edge_by_site_in_hse06_ev": [null, 2.95, 2.8, null, 2.4, 2.76], "notes_on_hse06": ["At 2 of the 6 sites there is no value, as a carrier lay away from the defect, the orbital nearest the gap wasn't the defect's, the changed state wasn't found on it, or a calculation failed. The mean leaves such sites out."]}, {"from_charge": "−2", "to_charge": "−1", "above_valence_edge_in_hse06_ev": {"mean": 2.87, "standard_deviation": 0.52, "sites": 6}, "below_conduction_edge_in_hse06_ev": {"mean": 1.37, "standard_deviation": 0.52, "sites": 6}, "above_valence_edge_by_site_in_hse06_ev": [3.19, 1.88, 3.23, 3.24, 2.92, 2.76]}], "states_in_hse06": [{"charge": "0", "sites_by_where_its_carriers_lie": {"on or beside the defect": 4, "some trapped elsewhere in the film": 2}, "sites_where_it_is_the_lowest_of_the_charges_tried_somewhere_in_the_gap": 6, "sites_by_unpaired_electrons": {"7": 6}, "sites_by_element_with_most_spin": {"Eu": 6}, "the_guests_spin_and_bonds_are_of": "the 4 of these sites with no carrier elsewhere", "spin_on_the_added_Eu_where_the_state_has_unpaired_electrons": {"mean": 6.01, "standard_deviation": 0.01, "sites": 4}, "bonds_of_the_added_Eu": {"O": {"mean_number": 7.2, "mean_length_angstrom": 2.39}}, "formation_energy_in_r2scan_ev": {"mean": 2.89, "standard_deviation": 0.28, "sites": 6}}, {"charge": "−1", "sites_by_where_its_carriers_lie": {"on or beside the defect": 6}, "sites_where_it_is_the_lowest_of_the_charges_tried_somewhere_in_the_gap": 6, "sites_by_unpaired_electrons": {"6": 6}, "sites_by_element_with_most_spin": {"Eu": 6}, "spin_on_the_added_Eu_where_the_state_has_unpaired_electrons": {"mean": 6.01, "standard_deviation": 0.01, "sites": 6}, "bonds_of_the_added_Eu": {"O": {"mean_number": 7.2, "mean_length_angstrom": 2.35}}, "formation_energy_in_r2scan_ev": {"mean": 3.32, "standard_deviation": 0.28, "sites": 6}}, {"charge": "−2", "sites_by_where_its_carriers_lie": {"on or beside the defect": 6}, "sites_where_it_is_the_lowest_of_the_charges_tried_somewhere_in_the_gap": 6, "sites_by_unpaired_electrons": {"7": 6}, "sites_by_element_with_most_spin": {"Eu": 6}, "spin_on_the_added_Eu_where_the_state_has_unpaired_electrons": {"mean": 6.75, "standard_deviation": 0.12, "sites": 6}, "bonds_of_the_added_Eu": {"O": {"mean_number": 7.5, "mean_length_angstrom": 2.49}}, "formation_energy_in_r2scan_ev": {"mean": 5.7, "standard_deviation": 0.24, "sites": 6}}], "film": {"cells": 6, "atoms_in_a_cell": {"O": 72, "Ti": 36}, "atoms_of_all_its_cells_by_number_of_bonds_in_r2scan": {"O": {"2": 92, "3": 292, "4": 48}, "Ti": {"4": 3, "5": 57, "6": 137, "7": 19}}, "density_in_r2scan_rvv10_g_per_cm3": 3.85, "static_dielectric_constant_in_r2scan": 33.0, "electronic_dielectric_constant_in_r2scan": 5.6, "gap_in_hse06_ev": 4.24, "gap_in_r2scan_ev": 2.98, "cells_found_to_trap_one_hole_stably_with_nothing_added_in_hse06": "6 of 6", "level_of_that_hole_above_valence_edge_in_hse06_ev": {"mean": 1.12, "standard_deviation": 0.08, "sites": 6}, "cells_found_to_trap_one_electron_stably_with_nothing_added_in_hse06": "6 of 6", "level_of_that_electron_above_valence_edge_in_hse06_ev": {"mean": 3.54, "standard_deviation": 0.08, "sites": 6}}, "run_times": ["a batch of r²SCAN relaxations in our DFT code, 99 runs (108 atoms): 12 to 625 s each on 16 vCPUs (AMD EPYC, Intel Xeon).", "a batch of HSE06 relaxations in our DFT code, 34 runs (108 atoms): 41 to 1,669 s each on 16 vCPUs (AMD EPYC).", "a batch of HSE06 single points in our DFT code, 6 runs (108 atoms): 221 to 426 s each on 16 vCPUs (AMD EPYC)."]}